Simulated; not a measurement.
{"formula": "Zr3NiPd3As4", "space_group": "Pm", "property": "orbital make-up of the electronic states", "method": {"name": "r²SCAN, with Löwdin's projections of the states", "program": "our DFT code", "known_error": "In our tests on 61 crystals, our DFT code and VASP agreed within 0.05 eV on a centre and 1 point on a share nine times in ten, but another choice of orbitals often changes a share by 10 to 60% of itself, and typically moves a centre by 0.1 eV, or by 0.3 for an early metal's d and 0.7 for a metal's p."}, "notes": ["Our DFT code projects the states on free atoms' orbitals, made orthogonal by Löwdin's method, and our own script averages over energy, so counts and shares are approximate.", "A shell's centre is the mean energy of the middle 80% of its filled states, over all its element's atoms, and its marks are the means around their 10% and 90% points. Its count includes its share of the bonds, so a formally empty shell has one too.", "Energies are from the Fermi level, and states are counted down to −12 eV, or −17 for Zr 4d, As 4s and As 4p. A shell may have gaps between its marks, so its centre is a mean and needn't be a level. Weight in a distant band can pull a mark far out, and the centre too.", "Densities of states are of both spins, and are converged to about 5%, except beside narrow peaks and in dips. Those at the Fermi level are averaged over about 0.1 eV, so beside a steep edge they take in its tail.", "The rest of the states lies in shells that aren't named, such as most elements' outer s, or in no orbital, as between the atoms. Most metals' empty p shells aren't projected on, so their neighbours' counts and shares take in part of that weight."], "values": {"filled_shells": {"Zr 4d": {"electrons_per_atom": 3.0, "centre_eV": -2.98, "lower_mark_eV": -7.6, "upper_mark_eV": -0.8}, "Ni 3d": {"electrons_per_atom": 8.9, "centre_eV": -2.12, "lower_mark_eV": -3.9, "upper_mark_eV": -1.0}, "Pd 4d": {"electrons_per_atom": 9.2, "centre_eV": -3.84, "lower_mark_eV": -5.6, "upper_mark_eV": -1.8}, "As 4s": {"electrons_per_atom": 1.6, "centre_eV": -12.07, "lower_mark_eV": -12.8, "upper_mark_eV": -7.7}, "As 4p": {"electrons_per_atom": 3.7, "centre_eV": -4.14, "lower_mark_eV": -6.3, "upper_mark_eV": -1.2}}, "states_at_the_fermi_level_per_eV_per_atom": 0.14, "mean_states_per_eV_per_atom_in_ranges_from_the_fermi_level": {"−1.5 to 0 eV": 0.51, "−0.3 to 0 eV": 0.14, "0 to 0.3 eV": 0.32, "0 to 1.5 eV": 0.53}, "shares_at_the_fermi_level_percent": {"Zr 4d": 49, "As 4p": 18, "Pd 4d": 14, "Ni 3d": 12, "As 4s": 1, "the rest": 5}, "states_at_the_fermi_level_per_eV_per_atom_of_its_element": {"Zr 4d": 0.25, "Ni 3d": 0.19, "Pd 4d": 0.071, "As 4s": 0.004, "As 4p": 0.069}}, "structure": {"cell": {"a": 6.625, "b": 3.903, "c": 7.525, "beta": 90.45}, "sites": [["Zr", "1a", 0, 0, 0], ["Zr", "1a", 0.4889, 0, 0.8611], ["Zr", "1b", 0.5585, 0.5, 0.4804], ["Ni", "1a", 0.4026, 0, 0.2297], ["Pd", "1a", 0.8914, 0, 0.6127], ["Pd", "1b", 0.1856, 0.5, 0.7389], ["Pd", "1b", 0.6576, 0.5, 0.1131], ["As", "1a", 0.2785, 0, 0.532], ["As", "1a", 0.7909, 0, 0.2973], ["As", "1b", 0.2706, 0.5, 0.0825], ["As", "1b", 0.7802, 0.5, 0.7991]], "relaxed_in": "r²SCAN", "starting_structure": "a calculated one from the Open Quantum Materials Database"}, "ground_state": {"method": "r²SCAN", "program": "our DFT code", "energy_above_hull_meV_per_atom": 19, "magnetic_order": "none"}, "notes_on_the_results": {"notes": ["Within 1.5 eV of the Fermi level the density of states, per eV and atom and averaged over about 0.1 eV, is highest (1.03) at −0.85 eV. It stays above half of that from −1.18 to −0.63 eV. Within 1.5 eV of the Fermi level it is lowest (0.13) at −0.05 eV."]}, "run_times": {"this_property": ["Our DFT code, r²SCAN single point with density of states (11 atoms, 270 k-points, 1,530-point k-mesh for the density of states): 90 s on 16 vCPUs (AMD EPYC)."]}}